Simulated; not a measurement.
{"formula": "CoS", "space_group": "P6_3/m", "property": "band gap", "method": {"name": "HSE06, without phonons or spin–orbit coupling", "program": "dft", "known_error": "In our tests on 44 magnetic insulators of 3d metals, HSE06 missed the measured gap, mostly an edge of absorption, by 0.7 eV on average, and was usually too wide."}, "notes": ["HSE06 can open a false gap in a magnetic chalcogenide, pnictide or intermetallic compound of V, Cr, Fe, Co or Ni that is really a metal, or make a real gap far too wide: in one of our tests three times the measured one.", "The remaining notes are on the crystal's structure and ground state.", "Without a U, r²SCAN can turn an insulating sulfide or selenide with moments into a metal, as r²SCAN did GaV₄S₈ in our tests, though most such metals had no gap in HSE06 either.", "r²SCAN can give a metal moments that are too large, or that the real one lacks, and can choose the wrong order."], "caution": "The crystal's structure or ground state is in some doubt; see the notes after the results.", "structure": {"cell": {"a": 8.368, "c": 3.682}, "sites": [["Co", "6h", 0.0462, 0.4231, 0.25], ["S", "6h", 0.1028, 0.7092, 0.25]], "relaxed_in": "r²SCAN", "starting_structure": "a calculated one from the Alexandria database"}, "values": {"band_gap_eV": 1.55, "gap_type": "direct", "valence_top_at": "A", "conduction_bottom_at": "A", "least_direct_gap_eV": 1.55}, "ground_state": {"method": "r²SCAN", "program": "dft", "energy_above_hull_meV_per_atom": 129, "band_gap_eV": 0.0, "magnetic_order": "antiferromagnetic"}, "notes_on_the_results": {"notes": ["The structure was relaxed as a metal's, since r²SCAN leaves it no gap.", "The remaining notes are on the crystal's structure and ground state.", "The crystal lies 129 meV per atom above another structure of this formula, one from our own calculations in space group F-43m."]}, "run_times": {"this_property": ["HSE06 single point with band energies (12 atoms, 128 k-points, bands at 5 k-points, spin-polarised): 2.1 min on 16 vCPUs (AMD EPYC)."]}}